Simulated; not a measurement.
{"material": "amorphous Si₀.₈P₀.₂O₂.₁ on GaAs", "family": "amorphous insulators on silicon, germanium and other cubic channels", "design": {"channel": "GaAs", "host": "Si", "guest": "P", "share": 0.2, "nitrogen": 0}, "what": "one periodic stack of amorphous Si₀.₈P₀.₂O₂.₁ and GaAs(001), with two interfaces", "formula": "Ga48As40O117P10Si40", "method": "A stack is periodic, with two abrupt interfaces on GaAs(001), and has no native oxide, interlayer, hydrogen or fixed charge. Both of the channel's faces end in Ga. The insulator has just enough extra anions to take the electrons of the faces' cut bonds. The insulator was melted and quenched between the faces by the learned potential PET-MAD, with every mass set to 25 u, under restraints that keep the channel whole, its back bonds free of anions, the anions apart and the film unpolarised. Then r²SCAN relaxed it for up to about eight steps at one k-point, with the channel's inner planes held, and lined up the two sides by the potentials at their atoms. The insulator's edges are medians over 6 cells of the glass alone, which PET-MAD quenched and r²SCAN relaxed. They are from PBE0 with 1/ε∞ of exact exchange, in one snapshot of PET-MAD's zero-point and 300 K vibrations. The channel's edges are HSE06's at r²SCAN's lattice, with the valence edge raised as spin–orbit coupling raises r²SCAN's. The code is our DFT code, but for the channel's lattice and spin–orbit shift and the glass's ε∞, which are VASP's.", "check_against_measurements": {"summary": "This method failed its check, against internal photoemission from one group on 12 channels and photoemission from seven groups on silicon. Between channels, a change in the insulator's conduction edge over the channel's valence edge was 0.68 eV off (root mean square), where 0.5 was allowed and predicting no change gives 0.70. A change of insulator was 0.69 eV off for electrons, against 0.64, and 0.87 for holes, against 0.92. Without silica, both were about twice as far off as predicting no change. Against internal photoemission, the conduction edges of insulators other than silica lay 0.5 eV too low on silicon, on average, and 0.5 eV too high on germanium. Barriers for holes were 0.7 eV too high on average, and Al₂O₃'s and HfO₂'s on silicon 0.9 to 2.3 eV too high. Nine of the alloy channels weren't compared, SiGe among them. The channel's gap, which the barrier for electrons subtracts, is unchecked, as are the density, the permittivity and the bonds.", "properties": {}}, "caveats": ["The potential feels no long-range field, and it sets where the ions near the interface end up, and so the interface's dipole. Melting eight pairs again in r²SCAN moved their mean barriers by up to 0.7 eV, and the standard errors leave that out.", "A stack has a gap if r²SCAN gives it over 0.3 eV at its one k-point. The others are averaged in, and the mean is unsound if they are the majority.", "By our own rule, a cell is partly crystallised if its cations' strongest Bragg peak is over half a perfect crystal's. Glassy ones have 0.15 to 0.4 of it, and some lie between.", "The hybrid's gaps of these glasses can miss those of real films by about 2 eV either way. Silica's is 9.9 eV against a measured 8.9 (Afanas'ev and Stesmans, 2000)."], "this_stack": {"electron_barrier_ev": 4.191, "hole_barrier_ev": 3.805, "r2scan_gap_at_one_k_point_ev": 0.109}, "mean_of_all_stacks": {"electron_barrier_ev": 3.661, "hole_barrier_ev": 4.335, "percent_with_a_gap": 50.0}, "partly_crystallised": false, "strongest_bragg_peak_of_the_cations": 0.188, "mean_atom_of_the_channel_faces": {"bonds_to_insulator_anions": 2.125, "bonds_to_insulator_cations": 0.062, "bonds_along_the_face": 0.0, "share_with_under_four_bonds": 0.125}, "largest_force_left_ev_angstrom": 0.34, "quench_ps": 13.8, "structure_from_learned_potential": {"lattice_angstrom": [[11.336, 0.0, 0.0], [0.0, 11.336, 0.0], [0.0, 0.0, 33.944]], "sites_fractional": [["Ga", 0.0055, 0.9764, 0.4058], ["Ga", 0.2363, 0.2578, 0.4322], ["Ga", 0.007, 0.5243, 0.4114], ["Ga", 0.2447, 0.7444, 0.4117], ["Ga", 0.5275, 0.0324, 0.4147], ["Ga", 0.7297, 0.2402, 0.4161], ["Ga", 0.5886, 0.5051, 0.4297], ["Ga", 0.783, 0.8261, 0.4359], ["As", 0.1332, 0.378, 0.3797], ["As", 0.3656, 0.1347, 0.3813], ["As", 0.1404, 0.8736, 0.3655], ["As", 0.3896, 0.6151, 0.382], ["As", 0.6342, 0.3826, 0.3725], ["As", 0.8785, 0.1257, 0.3774], ["As", 0.6392, 0.8791, 0.3794], ["As", 0.8641, 0.6418, 0.3767], ["Ga", 0.0066, 0.2542, 0.3362], ["Ga", 0.2624, 0.014, 0.3324], ["Ga", 0.9945, 0.7442, 0.3323], ["Ga", 0.2579, 0.5058, 0.3365], ["Ga", 0.4957, 0.2539, 0.3366], ["Ga", 0.753, 0.9996, 0.3342], ["Ga", 0.5026, 0.7479, 0.338], ["Ga", 0.7585, 0.509, 0.3333], ["As", 0.125, 0.125, 0.2922], ["As", 0.375, 0.375, 0.2922], ["As", 0.125, 0.625, 0.2922], ["As", 0.375, 0.875, 0.2922], ["As", 0.625, 0.125, 0.2922], ["As", 0.875, 0.375, 0.2922], ["As", 0.625, 0.625, 0.2922], ["As", 0.875, 0.875, 0.2922], ["Ga", 0.0, 0.0, 0.2505], ["Ga", 0.25, 0.25, 0.2505], ["Ga", 0.0, 0.5, 0.2505], ["Ga", 0.25, 0.75, 0.2505], ["Ga", 0.5, 0.0, 0.2505], ["Ga", 0.75, 0.25, 0.2505], ["Ga", 0.5, 0.5, 0.2505], ["Ga", 0.75, 0.75, 0.2505], ["As", 0.125, 0.375, 0.2087], ["As", 0.375, 0.125, 0.2087], ["As", 0.125, 0.875, 0.2087], ["As", 0.375, 0.625, 0.2087], ["As", 0.625, 0.375, 0.2087], ["As", 0.875, 0.125, 0.2087], ["As", 0.625, 0.875, 0.2087], ["As", 0.875, 0.625, 0.2087], ["Ga", 0.0, 0.25, 0.167], ["Ga", 0.25, 0.0, 0.167], ["Ga", 0.0, 0.75, 0.167], ["Ga", 0.25, 0.5, 0.167], ["Ga", 0.5, 0.25, 0.167], ["Ga", 0.75, 0.0, 0.167], ["Ga", 0.5, 0.75, 0.167], ["Ga", 0.75, 0.5, 0.167], ["As", 0.125, 0.125, 0.1252], ["As", 0.375, 0.375, 0.1252], ["As", 0.125, 0.625, 0.1252], ["As", 0.375, 0.875, 0.1252], ["As", 0.625, 0.125, 0.1252], ["As", 0.875, 0.375, 0.1252], ["As", 0.625, 0.625, 0.1252], ["As", 0.875, 0.875, 0.1252], ["Ga", 0.9848, 0.0159, 0.0822], ["Ga", 0.253, 0.2492, 0.0796], ["Ga", 0.0085, 0.4921, 0.0827], ["Ga", 0.2448, 0.7519, 0.0876], ["Ga", 0.4982, 0.0077, 0.0843], ["Ga", 0.7514, 0.2506, 0.0801], ["Ga", 0.5038, 0.4977, 0.085], ["Ga", 0.7528, 0.7481, 0.0862], ["As", 0.1413, 0.3887, 0.0368], ["As", 0.3802, 0.1195, 0.0395], ["As", 0.1258, 0.8841, 0.0475], ["As", 0.3653, 0.6219, 0.0496], ["As", 0.63, 0.3865, 0.0412], ["As", 0.8672, 0.1297, 0.0331], ["As", 0.6354, 0.8828, 0.0479], ["As", 0.8653, 0.614, 0.0454], ["Ga", 0.9957, 0.2891, 0.9964], ["Ga", 0.2615, 0.9634, 0.9989], ["Ga", 0.0031, 0.7411, 0.018], ["Ga", 0.3169, 0.4986, 0.9925], ["Ga", 0.495, 0.2706, 0.0007], ["Ga", 0.7165, 0.987, 0.9907], ["Ga", 0.4916, 0.759, 0.0191], ["Ga", 0.7726, 0.485, 0.9945], ["O", 0.2326, 0.9918, 0.6838], ["O", 0.4098, 0.2281, 0.8163], ["O", 0.6045, 0.7901, 0.6681], ["Si", 0.6407, 0.6878, 0.4882], ["O", 0.3299, 0.3274, 0.4682], ["Si", 0.0938, 0.1712, 0.5087], ["O", 0.7361, 0.6549, 0.7211], ["O", 0.6177, 0.1475, 0.4338], ["O", 0.5942, 0.9683, 0.9552], ["P", 0.8226, 0.974, 0.7555], ["Si", 0.7674, 0.5408, 0.5446], ["O", 0.7423, 0.1853, 0.5284], ["O", 0.6872, 0.3906, 0.9075], ["P", 0.3796, 0.6585, 0.7161], ["O", 0.2002, 0.2234, 0.5362], ["Si", 0.6609, 0.458, 0.6264], ["O", 0.2795, 0.0769, 0.7817], ["O", 0.5699, 0.1917, 0.5784], ["O", 0.7169, 0.9469, 0.4701], ["O", 0.3865, 0.6425, 0.5307], ["O", 0.0312, 0.7024, 0.4993], ["O", 0.6046, 0.2318, 0.9628], ["O", 0.4413, 0.4157, 0.5323], ["O", 0.8776, 0.4685, 0.8302], ["O", 0.3388, 0.617, 0.7573], ["O", 0.1421, 0.4152, 0.6656], ["O", 0.3881, 0.8778, 0.6507], ["O", 0.0855, 0.2606, 0.9466], ["O", 0.0981, 0.6552, 0.4279], ["Si", 0.4714, 0.6503, 0.9408], ["Si", 0.2972, 0.0108, 0.886], ["O", 0.6416, 0.5706, 0.6542], ["O", 0.1832, 0.8686, 0.954], ["O", 0.8546, 0.0012, 0.8843], ["O", 0.842, 0.2671, 0.592], ["Si", 0.1049, 0.643, 0.8649], ["Si", 0.2608, 0.8509, 0.6755], ["O", 0.9571, 0.8567, 0.4422], ["O", 0.809, 0.6701, 0.7996], ["O", 0.512, 0.0404, 0.7818], ["Si", 0.2179, 0.4043, 0.8473], ["O", 0.6518, 0.6004, 0.5257], ["O", 0.9699, 0.6967, 0.6676], ["Si", 0.4004, 0.0884, 0.8064], ["O", 0.2554, 0.4158, 0.733], ["O", 0.9663, 0.6602, 0.8592], ["Si", 0.2285, 0.304, 0.5743], ["O", 0.876, 0.6281, 0.5523], ["O", 0.198, 0.0974, 0.9753], ["O", 0.5364, 0.3963, 0.6154], ["O", 0.3804, 0.3611, 0.9804], ["O", 0.9192, 0.2012, 0.8615], ["O", 0.1225, 0.279, 0.6058], ["O", 0.5143, 0.7846, 0.594], ["O", 0.7542, 0.5039, 0.4446], ["Si", 0.338, 0.4735, 0.7668], ["O", 0.1184, 0.3054, 0.8395], ["O", 0.957, 0.7292, 0.7415], ["Si", 0.0056, 0.2323, 0.8235], ["P", 0.1136, 0.0588, 0.6895], ["O", 0.1038, 0.9349, 0.5876], ["Si", 0.6836, 0.5335, 0.9107], ["Si", 0.5803, 0.3632, 0.7844], ["O", 0.3522, 0.84, 0.81], ["O", 0.1526, 0.1898, 0.6799], ["O", 0.7435, 0.145, 0.654], ["Si", 0.8209, 0.2578, 0.6391], ["O", 0.5805, 0.0657, 0.7061], ["O", 0.4028, 0.8778, 0.9889], ["O", 0.4924, 0.9595, 0.4633], ["O", 0.5756, 0.2435, 0.7592], ["Si", 0.8429, 0.6472, 0.7528], ["O", 0.5438, 0.5672, 0.9107], ["Si", 0.9175, 0.9605, 0.925], ["P", 0.8046, 0.1243, 0.8691], ["O", 0.9307, 0.8547, 0.5442], ["O", 0.9319, 0.2952, 0.7883], ["O", 0.5924, 0.013, 0.5278], ["O", 0.5559, 0.3801, 0.8318], ["O", 0.9064, 0.0642, 0.5707], ["O", 0.4685, 0.7839, 0.9215], ["Si", 0.0043, 0.9722, 0.5556], ["O", 0.1345, 0.808, 0.7079], ["O", 0.3407, 0.6011, 0.9514], ["Si", 0.6351, 0.2622, 0.918], ["O", 0.5483, 0.6646, 0.981], ["O", 0.2388, 0.4434, 0.5625], ["O", 0.7488, 0.5712, 0.9507], ["Si", 0.4552, 0.3029, 0.8543], ["O", 0.0831, 0.707, 0.5753], ["Si", 0.1676, 0.808, 0.5942], ["Si", 0.8453, 0.6044, 0.8406], ["O", 0.7481, 0.1733, 0.9077], ["O", 0.1926, 0.8295, 0.456], ["O", 0.5884, 0.9837, 0.6321], ["Si", 0.6038, 0.1568, 0.534], ["Si", 0.1977, 0.4974, 0.6984], ["O", 0.8947, 0.5108, 0.7534], ["P", 0.2313, 0.8401, 0.8244], ["Si", 0.4534, 0.3387, 0.4912], ["P", 0.1273, 0.1358, 0.9397], ["O", 0.505, 0.2122, 0.5061], ["O", 0.9962, 0.8445, 0.9144], ["O", 0.3861, 0.0442, 0.8517], ["O", 0.7282, 0.4898, 0.5862], ["P", 0.0981, 0.7817, 0.9371], ["O", 0.8396, 0.9284, 0.9621], ["O", 0.7427, 0.3705, 0.652], ["O", 0.1923, 0.7831, 0.6399], ["O", 0.7439, 0.0905, 0.7573], ["O", 0.9631, 0.4661, 0.461], ["O", 0.1487, 0.5103, 0.8687], ["O", 0.2714, 0.4584, 0.8074], ["O", 0.5196, 0.2369, 0.8905], ["P", 0.5969, 0.9349, 0.4904], ["O", 0.2163, 0.9043, 0.8667], ["O", 0.8775, 0.3766, 0.98], ["O", 0.7248, 0.1145, 0.8357], ["O", 0.1524, 0.7001, 0.9062], ["O", 0.0083, 0.0187, 0.669], ["O", 0.0725, 0.0311, 0.5182], ["O", 0.4746, 0.4402, 0.7648], ["O", 0.7141, 0.4059, 0.7789], ["O", 0.1761, 0.7156, 0.831], ["Si", 0.0665, 0.7639, 0.459], ["O", 0.7734, 0.7191, 0.4746], ["P", 0.0392, 0.7123, 0.7035], ["O", 0.559, 0.6484, 0.452], ["Si", 0.601, 0.1065, 0.751], ["O", 0.5807, 0.8089, 0.5074], ["Si", 0.0885, 0.2886, 0.6517], ["O", 0.0127, 0.0617, 0.9366], ["O", 0.1383, 0.9021, 0.797], ["Si", 0.4034, 0.7149, 0.5736], ["O", 0.7441, 0.6029, 0.8737], ["O", 0.3765, 0.9928, 0.9245], ["O", 0.123, 0.1816, 0.4621], ["O", 0.0953, 0.0598, 0.7358], ["O", 0.1994, 0.1132, 0.9009], ["O", 0.3335, 0.3617, 0.8718], ["O", 0.7435, 0.8707, 0.7552], ["O", 0.1064, 0.5916, 0.7161], ["O", 0.3153, 0.5797, 0.685], ["O", 0.295, 0.8073, 0.5731], ["Si", 0.4711, 0.9063, 0.9458], ["Si", 0.6082, 0.0973, 0.6601], ["O", 0.8123, 0.4367, 0.514], ["O", 0.3505, 0.2648, 0.5961], ["O", 0.0425, 0.6998, 0.9679], ["O", 0.3457, 0.7858, 0.7118], ["P", 0.8357, 0.4256, 0.4684], ["Si", 0.8655, 0.1906, 0.5527], ["Si", 0.854, 0.4159, 0.7862], ["Si", 0.1441, 0.0377, 0.7794], ["Si", 0.9784, 0.7204, 0.5431], ["Si", 0.634, 0.6664, 0.6884], ["O", 0.972, 0.2359, 0.5242], ["O", 0.3906, 0.5851, 0.5964], ["O", 0.5085, 0.196, 0.6502], ["O", 0.5539, 0.3947, 0.4651], ["Si", 0.4874, 0.2636, 0.6089], ["O", 0.9493, 0.2748, 0.6595], ["O", 0.5116, 0.6359, 0.7142], ["O", 0.0579, 0.1084, 0.8087], ["Si", 0.5205, 0.8585, 0.6358], ["Si", 0.3628, 0.5148, 0.5541], ["O", 0.8204, 0.2961, 0.4575]]}, "structure_after_r2scan": {"lattice_angstrom": [[11.336, 0.0, 0.0], [0.0, 11.336, 0.0], [0.0, 0.0, 33.944]], "sites_fractional": [["Ga", 0.023, 0.9994, 0.4197], ["Ga", 0.2196, 0.2292, 0.4288], ["Ga", 0.9981, 0.5194, 0.4135], ["Ga", 0.2331, 0.7438, 0.4127], ["Ga", 0.5217, 0.0216, 0.4113], ["Ga", 0.7306, 0.2265, 0.4096], ["Ga", 0.5723, 0.4907, 0.4271], ["Ga", 0.7795, 0.8279, 0.4363], ["As", 0.1243, 0.3722, 0.3806], ["As", 0.3608, 0.1285, 0.3792], ["As", 0.1291, 0.8832, 0.3698], ["As", 0.3787, 0.6175, 0.3812], ["As", 0.6308, 0.3777, 0.37], ["As", 0.8842, 0.1143, 0.3766], ["As", 0.6398, 0.8702, 0.3776], ["As", 0.8612, 0.6372, 0.3758], ["Ga", 0.002, 0.2508, 0.3359], ["Ga", 0.2562, 0.0066, 0.3323], ["Ga", 0.9945, 0.7472, 0.3343], ["Ga", 0.2532, 0.5018, 0.337], ["Ga", 0.4932, 0.2503, 0.3359], ["Ga", 0.7526, 0.9968, 0.3344], ["Ga", 0.498, 0.7439, 0.3376], ["Ga", 0.7558, 0.5065, 0.3326], ["As", 0.125, 0.125, 0.2922], ["As", 0.375, 0.375, 0.2922], ["As", 0.125, 0.625, 0.2922], ["As", 0.375, 0.875, 0.2922], ["As", 0.625, 0.125, 0.2922], ["As", 0.875, 0.375, 0.2922], ["As", 0.625, 0.625, 0.2922], ["As", 0.875, 0.875, 0.2922], ["Ga", 0.0, 0.0, 0.2505], ["Ga", 0.25, 0.25, 0.2505], ["Ga", 0.0, 0.5, 0.2505], ["Ga", 0.25, 0.75, 0.2505], ["Ga", 0.5, 0.0, 0.2505], ["Ga", 0.75, 0.25, 0.2505], ["Ga", 0.5, 0.5, 0.2505], ["Ga", 0.75, 0.75, 0.2505], ["As", 0.125, 0.375, 0.2087], ["As", 0.375, 0.125, 0.2087], ["As", 0.125, 0.875, 0.2087], ["As", 0.375, 0.625, 0.2087], ["As", 0.625, 0.375, 0.2087], ["As", 0.875, 0.125, 0.2087], ["As", 0.625, 0.875, 0.2087], ["As", 0.875, 0.625, 0.2087], ["Ga", 0.0, 0.25, 0.167], ["Ga", 0.25, 0.0, 0.167], ["Ga", 0.0, 0.75, 0.167], ["Ga", 0.25, 0.5, 0.167], ["Ga", 0.5, 0.25, 0.167], ["Ga", 0.75, 0.0, 0.167], ["Ga", 0.5, 0.75, 0.167], ["Ga", 0.75, 0.5, 0.167], ["As", 0.125, 0.125, 0.1252], ["As", 0.375, 0.375, 0.1252], ["As", 0.125, 0.625, 0.1252], ["As", 0.375, 0.875, 0.1252], ["As", 0.625, 0.125, 0.1252], ["As", 0.875, 0.375, 0.1252], ["As", 0.625, 0.625, 0.1252], ["As", 0.875, 0.875, 0.1252], ["Ga", 0.986, 0.0161, 0.0819], ["Ga", 0.2506, 0.2483, 0.0794], ["Ga", 0.0051, 0.4941, 0.082], ["Ga", 0.2467, 0.7495, 0.0871], ["Ga", 0.4944, 0.009, 0.0836], ["Ga", 0.7537, 0.2475, 0.0799], ["Ga", 0.5046, 0.4961, 0.0841], ["Ga", 0.7496, 0.7504, 0.0846], ["As", 0.1333, 0.3819, 0.0354], ["As", 0.3664, 0.1104, 0.0384], ["As", 0.1194, 0.8757, 0.0467], ["As", 0.3597, 0.6133, 0.0489], ["As", 0.6226, 0.373, 0.0399], ["As", 0.8657, 0.1228, 0.0331], ["As", 0.6218, 0.8793, 0.0442], ["As", 0.8523, 0.606, 0.0441], ["Ga", 0.9842, 0.2772, 0.9957], ["Ga", 0.2443, 0.9494, 0.9954], ["Ga", 0.9924, 0.7333, 0.0185], ["Ga", 0.2965, 0.4809, 0.9938], ["Ga", 0.4829, 0.2549, 0.9999], ["Ga", 0.6761, 0.9641, 0.9813], ["Ga", 0.4763, 0.7527, 0.0156], ["Ga", 0.7605, 0.4695, 0.9928], ["O", 0.2037, 0.9616, 0.6834], ["O", 0.385, 0.1955, 0.8102], ["O", 0.5738, 0.7621, 0.6664], ["Si", 0.6311, 0.6736, 0.4836], ["O", 0.2916, 0.2831, 0.4718], ["Si", 0.0667, 0.1293, 0.5051], ["O", 0.7075, 0.6218, 0.7173], ["O", 0.615, 0.1374, 0.4271], ["O", 0.569, 0.937, 0.9427], ["P", 0.7914, 0.9164, 0.7657], ["Si", 0.7437, 0.5139, 0.5413], ["O", 0.7215, 0.1579, 0.5233], ["O", 0.6513, 0.3636, 0.9069], ["P", 0.3517, 0.621, 0.7121], ["O", 0.1717, 0.1809, 0.5325], ["Si", 0.6308, 0.432, 0.6224], ["O", 0.237, 0.0551, 0.7757], ["O", 0.5454, 0.1759, 0.5731], ["O", 0.7031, 0.9396, 0.4705], ["O", 0.3592, 0.6142, 0.5279], ["O", 0.0125, 0.6917, 0.4987], ["O", 0.5788, 0.1953, 0.96], ["O", 0.4186, 0.3916, 0.5284], ["O", 0.8389, 0.4372, 0.8278], ["O", 0.3152, 0.5771, 0.7533], ["O", 0.1115, 0.3843, 0.6608], ["O", 0.3595, 0.8529, 0.649], ["O", 0.0649, 0.2418, 0.9437], ["O", 0.0867, 0.6537, 0.4278], ["Si", 0.4403, 0.6317, 0.9388], ["Si", 0.2603, 0.9862, 0.8812], ["O", 0.616, 0.5476, 0.6485], ["O", 0.164, 0.8495, 0.9499], ["O", 0.8425, 0.9834, 0.8815], ["O", 0.8173, 0.2468, 0.5863], ["Si", 0.0751, 0.6144, 0.8644], ["Si", 0.2332, 0.8205, 0.6743], ["O", 0.9504, 0.8586, 0.4437], ["O", 0.7843, 0.6454, 0.801], ["O", 0.4649, 0.0047, 0.7733], ["Si", 0.1905, 0.3751, 0.8434], ["O", 0.637, 0.5804, 0.5194], ["O", 0.9426, 0.6728, 0.6646], ["Si", 0.3595, 0.0582, 0.8], ["O", 0.2205, 0.3811, 0.7287], ["O", 0.9347, 0.619, 0.8621], ["Si", 0.2, 0.2695, 0.5693], ["O", 0.8562, 0.5955, 0.5486], ["O", 0.188, 0.0822, 0.9703], ["O", 0.5041, 0.3721, 0.6126], ["O", 0.3803, 0.3564, 0.9789], ["O", 0.8849, 0.186, 0.8566], ["O", 0.0959, 0.246, 0.6013], ["O", 0.4824, 0.7505, 0.5924], ["O", 0.73, 0.4828, 0.4464], ["Si", 0.3093, 0.4328, 0.7618], ["O", 0.0846, 0.2843, 0.834], ["O", 0.931, 0.705, 0.7386], ["Si", 0.9701, 0.2138, 0.8183], ["P", 0.0824, 0.0266, 0.6856], ["O", 0.0783, 0.9084, 0.5847], ["Si", 0.6495, 0.5068, 0.9103], ["Si", 0.553, 0.328, 0.7798], ["O", 0.3065, 0.8116, 0.8044], ["O", 0.1216, 0.158, 0.6762], ["O", 0.7147, 0.1169, 0.6458], ["Si", 0.7926, 0.2314, 0.6333], ["O", 0.5591, 0.0405, 0.7008], ["O", 0.3847, 0.8681, 0.9841], ["O", 0.4817, 0.9419, 0.4579], ["O", 0.5698, 0.2019, 0.7589], ["Si", 0.8078, 0.637, 0.7525], ["O", 0.5107, 0.5428, 0.91], ["Si", 0.8978, 0.9417, 0.9233], ["P", 0.7797, 0.099, 0.8656], ["O", 0.8961, 0.8252, 0.5457], ["O", 0.8979, 0.2759, 0.7823], ["O", 0.5612, 0.9958, 0.5248], ["O", 0.5245, 0.3494, 0.8267], ["O", 0.8817, 0.0412, 0.5683], ["O", 0.4253, 0.7586, 0.9155], ["Si", 0.9734, 0.9418, 0.5546], ["O", 0.1101, 0.7746, 0.7056], ["O", 0.3123, 0.5851, 0.9529], ["Si", 0.6053, 0.2321, 0.9152], ["O", 0.5271, 0.6632, 0.9754], ["O", 0.2103, 0.4072, 0.555], ["O", 0.719, 0.5471, 0.9489], ["Si", 0.4271, 0.2682, 0.8495], ["O", 0.0568, 0.6793, 0.5742], ["Si", 0.1408, 0.7815, 0.5925], ["Si", 0.8138, 0.5722, 0.841], ["O", 0.7206, 0.1483, 0.9035], ["O", 0.1806, 0.825, 0.4582], ["O", 0.5596, 0.9528, 0.6274], ["Si", 0.5822, 0.139, 0.5294], ["Si", 0.1646, 0.4651, 0.6946], ["O", 0.8624, 0.4977, 0.7522], ["P", 0.1877, 0.8146, 0.8207], ["Si", 0.423, 0.3175, 0.4868], ["P", 0.1054, 0.117, 0.9372], ["O", 0.4992, 0.201, 0.4979], ["O", 0.972, 0.8223, 0.9136], ["O", 0.3447, 0.0151, 0.845], ["O", 0.6937, 0.4621, 0.5811], ["P", 0.0766, 0.7607, 0.9357], ["O", 0.8121, 0.9164, 0.959], ["O", 0.7138, 0.343, 0.6467], ["O", 0.1675, 0.7551, 0.6377], ["O", 0.7, 0.015, 0.7575], ["O", 0.9444, 0.4586, 0.4614], ["O", 0.1314, 0.4857, 0.8653], ["O", 0.2472, 0.4234, 0.8032], ["O", 0.4939, 0.2046, 0.8858], ["P", 0.58, 0.9189, 0.4878], ["O", 0.1767, 0.8802, 0.8627], ["O", 0.8743, 0.3724, 0.9772], ["O", 0.7011, 0.0778, 0.8324], ["O", 0.125, 0.6747, 0.9048], ["O", 0.985, 0.9847, 0.6614], ["O", 0.0381, 0.9915, 0.5144], ["O", 0.4421, 0.3882, 0.7567], ["O", 0.6798, 0.3872, 0.7729], ["O", 0.1296, 0.6923, 0.8283], ["Si", 0.0541, 0.7597, 0.4604], ["O", 0.7632, 0.7084, 0.4706], ["P", 0.0103, 0.6827, 0.7011], ["O", 0.55, 0.6378, 0.4468], ["Si", 0.5687, 0.0656, 0.7473], ["O", 0.5672, 0.7918, 0.5036], ["Si", 0.0599, 0.2568, 0.6474], ["O", 0.9928, 0.0389, 0.9385], ["O", 0.0952, 0.879, 0.7936], ["Si", 0.3709, 0.6842, 0.5715], ["O", 0.7081, 0.572, 0.8722], ["O", 0.3471, 0.9716, 0.9178], ["O", 0.097, 0.1264, 0.456], ["O", 0.0499, 0.0267, 0.731], ["O", 0.1656, 0.0905, 0.8962], ["O", 0.3034, 0.3223, 0.867], ["O", 0.7347, 0.8019, 0.7552], ["O", 0.0736, 0.5589, 0.7123], ["O", 0.2831, 0.5457, 0.6811], ["O", 0.2659, 0.7798, 0.5698], ["Si", 0.4397, 0.882, 0.9384], ["Si", 0.5812, 0.0682, 0.6545], ["O", 0.7917, 0.4062, 0.5124], ["O", 0.3239, 0.2352, 0.5904], ["O", 0.0246, 0.684, 0.9685], ["O", 0.3214, 0.7493, 0.7084], ["P", 0.8204, 0.407, 0.4673], ["Si", 0.8423, 0.1651, 0.5484], ["Si", 0.8194, 0.3972, 0.7822], ["Si", 0.102, 0.0127, 0.775], ["Si", 0.9531, 0.6948, 0.5422], ["Si", 0.6062, 0.6362, 0.685], ["O", 0.9482, 0.2026, 0.5179], ["O", 0.3511, 0.5535, 0.5933], ["O", 0.4799, 0.1652, 0.6446], ["O", 0.4865, 0.3847, 0.4523], ["Si", 0.4593, 0.2387, 0.6047], ["O", 0.9202, 0.243, 0.6542], ["O", 0.4828, 0.596, 0.7084], ["O", 0.0175, 0.0883, 0.8032], ["Si", 0.4905, 0.8287, 0.6337], ["Si", 0.3326, 0.4852, 0.5503], ["O", 0.8157, 0.2802, 0.4528]]}, "definitions": "The barrier for holes is the channel's valence edge less the insulator's, and that for electrons is the insulator's conduction edge less the channel's. By our own rule, the glass's valence edge passes over one filled level for every 20 anions, which in oxides usually puts it 0.2 to 0.7 eV under the highest, and with nitrogen can put it further. Its conduction edge passes over up to as many empty levels that are spread over fewer than ten atoms.", "run_times": ["r²SCAN and HSE06 on the channel's crystal in our DFT code (8 atoms): 46 s on 16 vCPUs (Intel Xeon).", "melt, quench and vibrations of the glass with PET-MAD, 6 runs (124 atoms): 1,257 to 6,115 s each on 4 vCPUs (AMD EPYC, Intel Xeon).", "r²SCAN relaxation of the glass in our DFT code, 6 runs (124 atoms): 129 to 330 s each on 16 vCPUs (AMD EPYC, Intel Xeon).", "levels of the glass in our DFT code, once with HSE06 and twice with dielectric-dependent PBE0, 6 runs (124 atoms): 301 to 378 s each on 16 vCPUs (AMD EPYC).", "melt and quench of the insulator on the channel with PET-MAD, 10 runs (255 atoms): 1,343 to 5,840 s each on 16 vCPUs (AMD EPYC).", "r²SCAN relaxation of the stack in our DFT code, 10 runs (255 atoms): 295 to 1,275 s each on 16 vCPUs (AMD EPYC, Intel Xeon)."]}